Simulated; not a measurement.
{"property": "migration barrier of a dopant or an impurity", "host": "ZrO2", "host_structure": "tetragonal", "guest": "H", "defect": "interstitial H", "charge": 1, "unpaired_electrons": 0, "choice_of_charge": "A rough first look in r²SCAN tried the charges +1 and −1. This one was taken as the lowest of those over part of the gap. It needn't be the stable one at a given Fermi level.", "definition": "The highest point of the lowest path that was found on which the guest can travel without end in at least one direction, counted from the defect's lowest form (a form is a relaxed local minimum), at a fixed charge and spin. As for diffusion in equilibrium, the path needn't pass through that form, though a guest that starts there has to get out of it first. The guest may take a host atom's site while that atom stays beside it (within 3.3 Å for the lowest form, unless the path has a lower one, and about 4.7 Å on the way, or 0.3 Å more in the larger cell). It leaves out the energy to form the defect, and any trapping at others.", "method": "Plane-wave PAW DFT in our DFT code, on the host's r²SCAN lattice, with the supercell fixed and all atoms free. Forms were relaxed from many starts and joined by climbing-image elastic bands, in r²SCAN at 420 eV, in 96 sites with one mean-value k-point. The search then went on from its low forms and hops in 216 sites with the Γ point. In all it took 67 relaxations and 49 bands in r²SCAN. r²SCAN's barrier is from single points on the deciding structures, at 520 eV with one mean-value k-point. HSE06's adds to each of those the change from r²SCAN to HSE06 in the 96-site cell, where both relaxed the forms and the bands. HSE06 had no search of its own. The barrier has no spin polarisation. Single points at 420 eV, with the searches' k-points, then tested the lowest form and the highest saddle against r²SCAN's triplet and, if that lay under 2.5 eV above, against a start with opposite spins. Warnings about magnetism can come from those. A charged cell has a uniform background, and no correction, which would nearly cancel in a barrier. There is no zero-point, thermal, spin–orbit or added dispersion term.", "known_errors": "Against measured barriers of interstitials, r²SCAN missed 13 in covalent semiconductors, mostly silicon, by 0.11 eV on average (at worst 0.75 too low); 5 of H, Li and He in TiO₂, SnO₂ and In₂O₃ by 0.42 eV on average (at worst 1.15 too low); and 10 loosely measured ones, most in nitrides, by 0.43 eV on average (at worst 1.15 too low). HSE06 did about as well. None was of a halogen or in HfO₂, ZrO₂ or Al₂O₃, and a measured barrier can include trapping or be along a harder direction. The search can miss a lower form or path. A second one, with other random starts and twice the effort, moved 3 of 97 barriers by over 0.1 eV. VASP, on the same structures, came within 0.02 eV of 18 r²SCAN barriers of closed-shell defects in hosts with a gap, on average, and 0.11 at worst.", "migration_barrier_eV": {"r2SCAN": 0.36, "HSE06": 0.36}, "r2SCAN_barrier_is_for_travel": "in all three dimensions, to within about 0.05 eV", "directions": {"about": "These are r²SCAN's as relaxed, and those by extent count from form A. Directions and planes are in the conventional cell, and stand for their equivalents, which together may span more dimensions than one path does. All but the lowest had a lighter search, and so are upper bounds.", "r2SCAN_barriers_by_extent_of_travel_eV": {"along [0 0 1]": 0.36, "in all three dimensions": 0.4}}, "path": {"about": "Structures and energies here are r²SCAN's as relaxed, before the final single points, and energies count from form A. A letter stands for all of a form's copies by symmetry, and a hop may be taken either way. Up to five of the lowest forms are listed, with those on the path. Other atoms than those named may lie well off their sites.", "forms": {"A": {"r2SCAN_energy_eV": 0.0, "is": "H between the sites. Nearest to the guest are 1 O at 0.97 Å."}, "B": {"r2SCAN_energy_eV": 0.07, "is": "H 0.8 Å from a site of O. Nearest to the guest are 1 O at 1.00 Å and 1 O at 1.51 Å."}}, "hops": [{"hop": 1, "between": ["A", "B"], "largest_moves": "H by 2.0 Å", "r2SCAN_energies_along_it_eV": [0.0, 0.2, 0.36, 0.33, 0.2, 0.07], "is_the_highest": true}, {"hop": 2, "between": ["A", "B"], "largest_moves": "H by 1.7 Å", "r2SCAN_energies_along_it_eV": [0.0, 0.12, 0.28, 0.2, 0.07]}], "a_sequence_of_hops_that_repeats": [1, 2], "at_the_highest_saddle": "Nearest to the guest are 1 O at 0.97 Å and 1 O at 1.86 Å."}, "r2SCAN_as_relaxed_by_sites_in_the_supercell_eV": {"96": 0.34, "216": 0.36, "96, for the larger cell's form and saddle": 0.34}, "structures": {"about": "The cells are the host's r²SCAN ones. The atoms are those within 4.5 Å of the guest, in Å from it, as r²SCAN relaxed them. The saddle needn't lie beside the lowest form.", "space_group": "P4_2/nmc (137)", "conventional_cell_ang": [[3.601, 0.0, 0.0], [0.0, 3.601, 0.0], [0.0, 0.0, 5.227]], "supercell_ang": [[10.803, 0.0, 10.454], [0.0, 10.803, 10.454], [-10.803, 0.0, 10.454]], "lowest_form": ["H 0.00 0.00 0.00", "O 0.00 0.79 0.56", "O -1.76 -0.50 -1.23", "O 1.77 -0.51 -1.23", "O 0.00 1.34 -1.88", "Zr -1.95 1.36 -0.31", "Zr 1.95 1.36 -0.31", "O -1.85 -0.66 1.41", "O 1.85 -0.66 1.41", "O 0.00 -2.33 0.79", "Zr 0.00 -0.61 2.43", "Zr 0.00 -0.50 -2.85", "O 0.00 -2.31 -1.82", "Zr -1.83 -2.31 -0.21", "Zr 1.83 -2.31 -0.21", "O 0.00 1.27 3.30", "O -1.70 2.84 1.33", "O 1.70 2.84 1.33", "O -1.82 3.14 -1.30", "O 1.83 3.14 -1.30", "O -3.65 1.26 0.79", "O 3.65 1.26 0.79", "Zr 0.00 3.17 2.47", "O 0.00 -2.40 3.44", "O -3.55 1.30 -1.82", "O 3.56 1.30 -1.82", "Zr 0.00 3.11 -2.88", "O -1.80 -0.49 -3.87", "O 1.80 -0.49 -3.87", "Zr -3.62 -0.55 2.39", "Zr 3.62 -0.55 2.39", "O -1.76 -0.55 3.99", "O 1.76 -0.55 3.99", "O -3.65 -2.40 0.80", "O 3.66 -2.40 0.80"], "highest_saddle": ["H 0.00 0.00 0.00", "O 0.94 0.18 0.15", "O -0.92 -1.49 -0.62", "O -0.94 1.92 -0.63", "Zr -1.23 0.22 -1.85", "Zr 0.83 -1.79 1.09", "Zr 0.79 2.15 1.03", "O 0.73 0.20 -2.59", "O 0.78 0.13 2.65", "O -1.03 -1.65 2.00", "O -2.85 0.20 -0.14", "O -1.02 1.97 2.00", "Zr 2.57 0.18 -1.65", "O 2.55 -1.63 -0.59", "O 2.53 2.01 -0.60", "Zr -2.83 -1.57 0.97", "O 0.74 -3.46 -0.04", "Zr -2.83 1.97 0.97", "O 2.62 -1.67 2.05", "Zr -1.02 0.18 3.60", "O -1.11 -1.54 -3.25", "O -2.82 0.18 2.52", "O 2.58 2.01 2.03", "Zr -1.07 -3.37 -1.61", "O 0.75 3.85 -0.06", "O -1.12 1.94 -3.26", "O -3.00 0.20 -2.78", "Zr -1.07 3.77 -1.63", "O 0.72 -3.33 -2.65", "O 0.78 -3.40 2.58", "O 4.34 0.19 -0.07", "O -2.77 -3.36 -0.06", "O 2.55 -1.58 -3.22", "Zr 2.58 0.19 3.61"]}, "warnings_in_any_run_including_those_set_aside": {"cutoff_below_recommended": "The cutoff of 420 eV is below the recommended 500 eV.", "neb_end_point": "The last end point is at least 0.035 eV higher than another geometry on the same side of the energy maximum, so the barrier from this end point is underestimated.", "lost_moment": "An atom or the cell lost its initial magnetic moment."}, "run_times": ["a first look at one charge, with several r²SCAN relaxations side by side, in our DFT code (97 atoms): 226 s on 16 vCPUs (AMD EPYC).", "a stretch of the search, which is many r²SCAN relaxations and elastic bands, in our DFT code, 2 runs (97 to 217 atoms): 2,431 to 4,264 s each on 16 vCPUs (AMD EPYC).", "r²SCAN single point, in our DFT code, 2 runs (97 atoms): 20 to 25 s each on 16 vCPUs (AMD EPYC).", "r²SCAN single point, at the higher cutoff and on the finer mesh, in our DFT code, 6 runs (217 atoms): 50 to 83 s each on 16 vCPUs (AMD EPYC).", "relaxations in r²SCAN and then in HSE06, in our DFT code, 2 runs (97 atoms): 90 to 92 s each on 16 vCPUs (AMD EPYC).", "elastic bands in r²SCAN and then in HSE06, with their ends' relaxations, in our DFT code, 4 runs (97 atoms): 419 to 555 s each on 16 vCPUs (AMD EPYC).", "HSE06 single point, in our DFT code (97 atoms): 60 s on 16 vCPUs (AMD EPYC).", "r²SCAN single points that test a closed shell against spin-polarised states, in our DFT code, 3 runs (97 to 217 atoms): 55 to 142 s each on 16 vCPUs (AMD EPYC)."]}